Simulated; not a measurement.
{"formula": "Cs3Ce2SnS6", "space_group": "C2/m", "property": "orbital make-up of the electronic states", "method": {"name": "r²SCAN+rVV10, with Löwdin's projections of the states", "program": "our DFT code", "known_error": "In our tests on 61 crystals, our DFT code and VASP agreed within 0.05 eV on a centre and 1 point on a share nine times in ten, but another choice of orbitals often changes a share by 10 to 60% of itself, and typically moves a centre by 0.1 eV, or by 0.3 for an early metal's d and 0.7 for a metal's p."}, "notes": ["Our DFT code projects the states on free atoms' orbitals, made orthogonal by Löwdin's method, and our own script averages over energy, so counts and shares are approximate.", "A shell's centre is the mean energy of the middle 80% of its filled states, over all its element's atoms, and its marks are the means around their 10% and 90% points. Its count includes its share of the bonds, so a formally empty shell has one too.", "Densities of states are of both spins, and are converged to about 5%, except beside narrow peaks and in dips. Those at the Fermi level are averaged over about 0.1 eV, so beside a steep edge they take in its tail.", "The empty d shell of Cs isn't projected on, though those of Ca, Sr and Ba are. So the other atoms' figures take in part of that weight, and can read up to about a fifth higher than they would beside one of those three.", "Most metals' empty p shells aren't projected on, so their neighbours' counts and shares take in part of that weight.", "The d shell of Ce is wide enough to take in part of the neighbours' states, so its weight in the filled states and at the Fermi level can be too high.", "These states are calculated without spin–orbit coupling, which would split Ce 4f, Cs 5p and Sn 5p.", "The remaining notes are on the crystal's structure and ground state.", "r²SCAN leaves the 4f electron of trivalent Ce at the Fermi level, which can make an insulator a metal. A partly filled 4f shell has several states in r²SCAN, and a calculation can end in one that is up to 0.1 eV per atom above the lowest.", "r²SCAN+rVV10 can give a metal moments that are too large, or that the real one lacks, and can choose the wrong order."], "caution": "The crystal's structure or ground state is in some doubt; see the notes after the results.", "values": {"filled_shells": {"Cs 5p": {"electrons_per_atom": 6.0, "centre_eV": -9.0, "lower_mark_eV": -9.5, "upper_mark_eV": -8.7}, "Ce 5d": {"electrons_per_atom": 2.0, "centre_eV": null, "lower_mark_eV": null, "upper_mark_eV": -1.6}, "Ce 4f": {"electrons_per_atom": 1.1, "centre_eV": -0.84, "lower_mark_eV": -2.2, "upper_mark_eV": 0.0}, "Sn 5s": {"electrons_per_atom": 1.9, "centre_eV": -5.1, "lower_mark_eV": -8.0, "upper_mark_eV": -0.5}, "Sn 5p": {"electrons_per_atom": 1.6, "centre_eV": null, "lower_mark_eV": null, "upper_mark_eV": -2.5}, "S 3p": {"electrons_per_atom": 4.8, "centre_eV": -2.37, "lower_mark_eV": -3.6, "upper_mark_eV": -1.5}}, "states_at_the_fermi_level_per_eV_per_atom": 0.9, "mean_states_per_eV_per_atom_in_ranges_from_the_fermi_level": {"−1.5 to 0 eV": 0.17, "−0.3 to 0 eV": 0.28, "0 to 0.3 eV": 0.28, "0 to 1.5 eV": 1.37}, "shares_at_the_fermi_level_percent": {"Ce 4f": 99}, "states_at_the_fermi_level_per_eV_per_atom_of_its_element": {"Ce 5d": 0.004, "Ce 4f": 5.37, "Sn 5s": 0.0, "Sn 5p": 0.004, "S 3p": 0.004}}, "structure": {"cell": {"a": 7.308, "b": 12.643, "c": 8.303, "beta": 106.94}, "sites": [["Cs", "2a", 0, 0, 0], ["Cs", "4g", 0, 0.3403, 0], ["Ce", "4h", 0, 0.1672, 0.5], ["Sn", "2d", 0, 0.5, 0.5], ["S", "4i", 0.2143, 0, 0.683], ["S", "8j", 0.2358, 0.3264, 0.6867]], "relaxed_in": "r²SCAN+rVV10", "starting_structure": "a calculated one from the Alexandria database"}, "ground_state": {"method": "r²SCAN+rVV10", "program": "our DFT code", "energy_above_hull_meV_per_atom": 41, "magnetic_order": "antiferromagnetic", "kind_of_order_is_decided_in_this_method": false}, "notes_on_the_results": {"notes": ["Part of Ce 5d lies far down, among the s bands, which pull its lower mark down to −12.2 eV, and can pull its centre too, which comes out at −3.92 eV, so neither is given as a value.", "Part of Sn 5p lies far down, among the s bands, which pull its lower mark down to −12.0 eV, and can pull its centre too, which comes out at −4.14 eV, so neither is given as a value.", "Energies are from the Fermi level, and states are counted down to −12 eV, or −17 for Cs 5p, Ce 5d, Sn 5s, Sn 5p and S 3p. A shell may have gaps between its marks, so its centre is a mean and needn't be a level. Weight in a distant band can pull a mark far out, and the centre too.", "Within 1.5 eV of the Fermi level the density of states, per eV and atom and averaged over about 0.1 eV, is highest (4.87) at +1.20 eV. It stays above half of that from +1.07 to +1.33 eV. Unaveraged, it is under 0.002, as in a gap or a very light band, from about −1.48 to −0.73 eV.", "The remaining notes are on the crystal's structure and ground state.", "The magnetic order is undecided, since the states that were compared may fill their orbitals differently.", "The ground state's Fermi level lies less than 0.1 eV above a gap of about 0.3 eV, with 2 electrons between them for every 24 atoms, and less than 0.1 eV below a gap of about 0.6 eV, with 2 holes between them for every 24 atoms."]}, "run_times": {"this_property": ["Our DFT code, r²SCAN+rVV10 single point with density of states (24 atoms, 75 k-points, 486-point k-mesh for the density of states, spin-polarised): 7.7 min on 16 vCPUs (Intel Xeon)."]}}